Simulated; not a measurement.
{"formula": "CuBSeS", "space_group": "Cc", "property": "band gap", "method": {"name": "HSE06, without phonons or spin–orbit coupling, but for the values that name the coupling", "program": "dft", "known_error": "In our tests on 80 compounds of Cu or Ag, HSE06 missed the measured gap by 0.35 eV on average, and was usually too narrow."}, "values": {"band_gap_eV": 2.37, "gap_type": "direct", "valence_top_at": "Γ", "conduction_bottom_at": "Γ", "least_direct_gap_eV": 2.37, "band_gap_with_spin_orbit_eV": 2.36}, "structure": {"cell": {"a": 7.272, "b": 7.271, "c": 5.847, "beta": 127.09}, "sites": [["Cu", "4a", 0, 0.1372, 0], ["B", "4a", 0.0228, 0.385, 0.5012], ["Se", "4a", 0.1649, 0.1478, 0.7501], ["S", "4a", 0.1161, 0.4019, 0.2517]], "relaxed_in": "r²SCAN", "starting_structure": "a calculated one from the Open Quantum Materials Database"}, "ground_state": {"method": "r²SCAN", "program": "dft", "energy_above_hull_meV_per_atom": 35, "band_gap_eV": 1.65, "magnetic_order": "none"}, "notes_on_the_results": {"notes": ["The gap with spin–orbit coupling is HSE06's, less the 0.01 eV that the coupling takes from the gap in r²SCAN on this structure."]}, "run_times": {"this_property": ["HSE06 single point with band energies (8 atoms, 75 k-points, bands at 2 k-points): 99 s on 16 vCPUs (AMD EPYC).", "r²SCAN+SOC single point with band energies (8 atoms, 75 k-points, with a search for the band edges): 75 s on 16 vCPUs (AMD EPYC).", "Together these used 46 vCPU-minutes.", "Of these, the runs added for a study of the band edges with spin–orbit coupling used 20 vCPU-minutes."]}}